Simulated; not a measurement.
{"material": "amorphous Ge₁₈Nb₁₁La₇Te₆₄ oxide", "family": "optical oxide films and glasses", "design": {"base": "Te", "second": "La", "second_percent": 7, "third": "Ge", "third_percent": 18, "fourth": "Nb", "fourth_percent": 11}, "nominal_atomic_percent": {"Ge": 5.96, "La": 2.32, "Nb": 3.64, "O": 66.89, "Te": 21.19}, "method": "One cell of this glass, which learned potentials quenched from the melt and DFT then relaxed. One cell's values scatter about the glass's. Springs kept the hot anions from pairing. So fast a quench leaves more disorder than a real glass has, and the composition may really crystallise or unmix. VASP then calculated the cells in r²SCAN+rVV10 at one k-point, without spin. A cell counts as relaxed if no force is over 0.15 eV/Å. A learned potential proposes how the ions follow a strain or a field, and directions in which it slides are pinned. That can leave one cell's modulus a fifth too high. The moduli are Voigt's averages, an upper bound. Neighbours are counted within 1.32 times the cation's usual distance to its three nearest anions, and their means are over the cations. The mean bond length averages each kind of bond's median. The formation energy is from the elements' crystals and molecules, whose runs had their own cutoff and k-meshes, with no correction. The electrons' responses are plain r²SCAN's. The spectrum is of independent electrons on a finer mesh, with the empty bands raised by HSE06's shift. Tauc's line is fitted where α is 30,000 to 200,000 per cm, and no gap is given where it ends well below the cells' lowest transitions. The index is at 633 nm, from ε∞ in a finite field, with that spectrum's dispersion.", "check_against_measurements": {"summary": "Against measurements on dense films and bulk glasses of oxides and oxynitrides, this method's mean error, and its root-mean-square error in a change, were: density 1% low and 5% (45 cases); Young's modulus 18% low and 21% (29 cases); index 1% high and 3% (34 cases); dielectric constant κ 3% low and 37% (76 cases); Tauc gap 13% low and 23% (31 cases, and 1 with no value). Over amorphous materials of all sorts, they were 1% high and 2% for 50 bond lengths, and 1% high and 13% for 53 coordination numbers. No formation energy or thermal conductivity was compared.", "properties": {"density": {"bar": "met", "least_change_taken_as_resolved": "12%"}, "Young's modulus": {"bar": "missed, with an error in a change of 21% (23% among films), against a bar of 11% and 64% for predicting no change", "least_change_taken_as_resolved": "26%"}, "refractive index": {"bar": "missed, with an error in a change of 4.1% among films, against a bar of 3.5% and 19% for predicting no change", "least_change_taken_as_resolved": "7%"}, "dielectric constant κ": {"bar": "missed, with an error in a change of 37% (45% among films), against a bar of 15% and 90% for predicting no change", "least_change_taken_as_resolved": "57%"}, "Tauc gap": {"bar": "missed, with an error in a change of 23%, against a bar of 9% and 39% for predicting no change", "least_change_taken_as_resolved": "26%"}, "mean bond length": {"bar": "missed, with an error in a change of 2.7% among films, against a bar of 2% and 22% for predicting no change", "least_change_taken_as_resolved": "4%"}, "mean coordination number": {"bar": "missed, with an error in a change of 13% (15% among films), against a bar of 10% and 69% for predicting no change", "least_change_taken_as_resolved": "17%"}}}, "atoms_in_the_cell": {"Ge": 6, "La": 3, "Nb": 3, "O": 68, "Te": 22}, "density_g_per_cm3": 5.457, "youngs_modulus_gpa": 57.075, "mean_coordination": 4.706, "mean_bond_length_angstrom": 2.022, "formation_energy_ev_per_atom": -1.613, "bulk_modulus_gpa": 39.223, "shear_modulus_gpa": 22.694, "failures": [], "structure_from_the_learned_potential": {"cubic_cell_side_angstrom": 11.422, "positions_angstrom": {"Ge": [[9.574, 7.291, 2.955], [3.309, 11.167, 4.91], [11.141, 1.611, 10.316], [4.213, 3.312, 8.284], [8.387, 0.308, 2.938], [2.09, 2.945, 0.585]], "La": [[4.417, 7.682, 5.463], [0.621, 8.62, 5.998], [0.962, 0.471, 2.542]], "Nb": [[5.016, 5.832, 10.387], [8.712, 9.691, 5.567], [6.061, 4.342, 5.781]], "O": [[4.885, 4.117, 9.687], [2.947, 11.207, 0.959], [4.625, 9.196, 10.652], [4.25, 7.802, 3.026], [0.033, 6.035, 6.186], [11.082, 4.873, 1.213], [2.791, 8.382, 7.006], [8.671, 10.975, 6.968], [4.663, 1.623, 8.542], [7.912, 3.734, 10.024], [2.454, 3.338, 8.42], [9.981, 0.011, 2.331], [5.112, 8.063, 7.836], [11.25, 6.024, 10.295], [6.975, 8.712, 6.18], [7.748, 1.168, 8.97], [2.135, 6.895, 4.868], [7.699, 10.855, 4.365], [6.427, 6.754, 9.764], [9.991, 7.804, 1.349], [10.256, 1.376, 8.568], [7.067, 3.785, 2.795], [5.333, 5.631, 4.69], [10.057, 0.353, 10.883], [7.758, 10.073, 1.968], [2.103, 4.566, 11.324], [4.493, 4.362, 6.934], [6.695, 3.204, 7.447], [0.491, 9.854, 1.495], [5.46, 0.369, 11.028], [9.594, 8.056, 6.559], [1.2, 1.004, 9.541], [2.673, 9.987, 3.469], [9.532, 5.678, 8.103], [0.166, 1.95, 4.075], [4.14, 6.702, 0.589], [6.077, 5.108, 0.58], [10.4, 3.468, 5.957], [1.937, 4.185, 5.731], [0.852, 1.851, 6.789], [7.927, 4.279, 5.113], [3.437, 2.209, 11.125], [3.438, 1.0, 3.619], [5.139, 10.006, 1.902], [5.476, 2.815, 4.806], [11.28, 8.898, 10.616], [4.828, 2.875, 2.025], [8.463, 8.295, 3.883], [8.879, 3.255, 1.098], [4.669, 10.193, 5.433], [6.838, 6.102, 6.917], [4.201, 10.517, 8.269], [1.933, 5.813, 2.443], [10.626, 3.348, 10.199], [11.08, 7.193, 3.861], [1.681, 10.946, 5.576], [0.576, 7.766, 8.269], [6.613, 7.546, 1.794], [2.199, 2.801, 2.299], [10.357, 10.026, 4.907], [7.15, 1.158, 2.003], [8.818, 1.805, 4.082], [6.952, 10.026, 9.177], [8.657, 5.819, 2.798], [3.774, 1.03, 6.201], [0.006, 10.544, 7.642], [3.58, 6.66, 9.41], [0.662, 1.909, 0.453]], "Te": [[0.963, 5.587, 4.255], [10.251, 9.718, 0.708], [8.861, 3.962, 3.454], [9.525, 4.542, 11.226], [1.505, 0.224, 7.678], [3.531, 0.366, 10.655], [0.957, 3.804, 7.264], [3.827, 2.89, 3.644], [10.38, 1.644, 5.424], [1.105, 6.028, 0.693], [7.02, 7.717, 7.892], [6.3, 10.017, 10.943], [3.434, 8.546, 8.792], [6.603, 9.084, 3.06], [5.228, 6.168, 2.065], [9.53, 6.09, 6.303], [9.164, 11.234, 8.863], [10.568, 7.554, 9.39], [8.325, 2.974, 8.353], [3.384, 9.232, 1.863], [5.211, 0.234, 7.173], [6.675, 2.818, 1.177]]}}, "structure_relaxed_by_dft": {"cubic_cell_side_angstrom": 11.522, "positions_angstrom": {"Ge": [[9.683, 7.395, 2.984], [3.348, 11.219, 4.951], [11.256, 1.57, 10.434], [4.212, 3.315, 8.347], [8.479, 0.317, 2.973], [2.131, 2.958, 0.597]], "La": [[4.449, 7.682, 5.553], [0.634, 8.701, 6.133], [1.024, 0.482, 2.559]], "Nb": [[5.034, 5.876, 10.472], [8.808, 9.76, 5.595], [6.077, 4.366, 5.805]], "O": [[4.824, 4.166, 9.761], [3.019, 11.299, 0.986], [4.748, 9.251, 10.696], [4.296, 7.881, 3.081], [0.01, 6.067, 6.295], [11.183, 4.893, 1.208], [2.843, 8.388, 7.118], [8.793, 11.029, 7.047], [4.718, 1.635, 8.578], [8.053, 3.721, 10.11], [2.444, 3.339, 8.456], [10.079, 11.484, 2.384], [5.18, 8.23, 7.924], [11.367, 6.123, 10.398], [7.084, 8.813, 6.261], [7.804, 1.227, 8.923], [2.127, 6.952, 4.944], [7.825, 10.972, 4.433], [6.456, 6.707, 9.768], [10.175, 7.929, 1.411], [10.328, 1.365, 8.734], [7.135, 3.852, 2.79], [5.258, 5.586, 4.711], [10.219, 0.295, 11.082], [7.792, 10.21, 2.023], [2.144, 4.614, 11.501], [4.51, 4.313, 6.962], [6.8, 3.374, 7.545], [0.504, 10.058, 1.391], [5.478, 0.361, 11.124], [9.697, 8.114, 6.622], [1.215, 1.019, 9.601], [2.691, 10.09, 3.47], [9.421, 5.696, 8.084], [0.178, 1.899, 4.111], [4.211, 6.786, 0.611], [6.113, 5.171, 0.575], [10.487, 3.489, 5.942], [1.923, 4.204, 5.778], [0.814, 1.854, 6.849], [7.953, 4.344, 5.117], [3.469, 2.212, 11.211], [3.492, 0.98, 3.66], [5.187, 10.05, 1.927], [5.55, 2.795, 4.85], [11.292, 9.043, 10.677], [4.925, 2.807, 2.071], [8.55, 8.397, 3.915], [8.947, 3.309, 1.112], [4.697, 10.21, 5.451], [6.654, 6.257, 6.85], [4.204, 10.624, 8.312], [1.866, 5.887, 2.503], [10.755, 3.339, 10.355], [11.145, 7.245, 3.979], [1.728, 10.995, 5.653], [0.54, 7.867, 8.379], [6.683, 7.653, 1.813], [2.283, 2.79, 2.315], [10.48, 10.078, 4.998], [7.263, 1.192, 2.007], [8.922, 1.838, 4.075], [6.998, 10.209, 9.245], [8.747, 5.909, 2.848], [3.828, 0.988, 6.235], [0.05, 10.661, 7.72], [3.649, 6.785, 9.499], [0.718, 1.898, 0.461]], "Te": [[0.947, 5.668, 4.318], [10.33, 9.908, 0.703], [8.907, 4.057, 3.479], [9.627, 4.528, 11.319], [1.52, 0.255, 7.746], [3.544, 0.36, 10.795], [0.953, 3.799, 7.297], [3.903, 2.856, 3.675], [10.447, 1.67, 5.424], [1.09, 6.059, 0.727], [7.043, 7.755, 7.909], [6.366, 10.149, 11.003], [3.507, 8.659, 8.882], [6.66, 9.181, 3.076], [5.328, 6.246, 2.048], [9.626, 6.176, 6.32], [9.173, 11.359, 8.899], [10.661, 7.645, 9.522], [8.427, 3.053, 8.396], [3.438, 9.273, 1.927], [5.238, 0.225, 7.245], [6.741, 2.832, 1.211]]}}, "run_times": ["melt and quench on the learned potential PET-MAD-S 1.6 (with VASP's single points, to correct its pressure), 6 runs (99 to 102 atoms): 4,005 to 7,535 s each on 4 vCPUs (Intel Xeon).", "r²SCAN+rVV10 relaxation in VASP, 6 runs (99 to 102 atoms): 1,220 to 4,174 s each on 16 vCPUs (AMD EPYC, Intel Xeon).", "r²SCAN response to a field in VASP, 4 runs (99 to 100 atoms): 1,862 to 4,398 s each on 16 vCPUs (AMD EPYC, Intel Xeon).", "r²SCAN+rVV10 force constants in VASP, 4 runs (99 to 100 atoms): 1,294 to 1,734 s each on 16 vCPUs (AMD EPYC).", "r²SCAN+rVV10 elastic constants in VASP, 6 runs (99 to 102 atoms): 1,435 to 2,657 s each on 16 vCPUs (AMD EPYC, Intel Xeon).", "HSE06 levels in VASP, 4 runs (99 to 100 atoms): 318 to 396 s each on 16 vCPUs (AMD EPYC, Intel Xeon).", "r²SCAN optical spectrum in VASP, 4 runs (99 to 100 atoms): 735 to 1,150 s each on 16 vCPUs (Intel Xeon)."]}